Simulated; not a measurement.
{"fragment": "CH2OH", "formula": "CH3O", "covered_by": "CH2CHCH2*, 3 in the cell, or 2.9 a nm²", "face": "Ru(0001)", "about": "Part of a network of reactions for the thermal atomic layer deposition of Ru on itself. The slab was cut from the crystal at rev-vdW-DF2's lattice (a = 2.711, c = 4.276 Å), and is 6.4 Å thick, with its lowest 50% of atoms held. In rev-vdW-DF2's tests of this slab with Cl, CO and an adatom, a finer k-mesh than the energies' moved an energy of adsorption by up to 0.01 eV (0.5%), a wider cell (where the site was the same) by 0.01 eV (0.6%), and more held layers by 0.07 eV (3.3%), where the percentages are of those energies' mean size.", "method": "Plane-wave PAW DFT in our DFT code. rev-vdW-DF2 made the structures and vibrations, from starts that learned potentials proposed, and r²SCAN+rVV10, optB88-vdW and RPBE are single points on those structures. optB88-vdW is close kin to rev-vdW-DF2, so their agreement shows little. RPBE has no dispersion, so it binds large fragments too weakly, to the slab and to each other. A star marks what is adsorbed. Energies are electronic, with no zero-point energy unless they say so. PET-MAD ran with D3 dispersion. The slab is Ru64, with its lowest 32 atoms held, in a cell of 1.02 nm² by 22.5 Å, with a dipole correction. Its k-mesh is 2×2 shifted for structures and 3×3 shifted for energies, which are extrapolated from a Gaussian smearing of 0.2 eV. Each energy had a search for lower electronic states. rev-vdW-DF2's also tested for a magnet, and the other methods have spin only where it found one. In a bond or a structure the slab's atoms are marked (s) and the layer's (l), and z is from the slab's highest atom under the layer alone. Atoms count as bonded within 1.22 times the sum of their covalent radii plus 0.1 Å, and hollows of different stacking aren't told apart. Wavenumbers are with the slab held still, so by the reduced mass the stretch of a bond to one of its atoms is too low, by up to about half where that atom is much the lighter. The layer is held still too, so the stretch of a heavy atom's bond to one of its light atoms can be several times too low. The layer's copies are spectators, and whatever the equation names is added to them. Every structure has that same count, which stay whole on the slab but are arranged anew, and its energy is taken against the layer alone, as its own search arranged it, which needn't be the lowest way. What is added can squeeze the spectators into the rest of a small cell, which can cost more than on a wide face at this coverage. Only a metal atom that is added, bare or in a complex, may bond to spectators, and not if one of its ligands is their like. Any other bond to one counts as another species, and so as another step. Whether such a layer would form, or last at a process's temperature, isn't tested here.", "the_layer_alone_in_rev-vdW-DF2": {"copies_by_their_bonds": {"C to 1 Ru (×3)": 2, "C to 1 Ru; C to 2 Ru (×2)": 1}}, "known_errors": ["Against 9 binding energies of H, O and small molecules on Ru, Rh and Ir, derived from measurements, the mean absolute error was 0.33 eV (29% of the mean size) in rev-vdW-DF2, 0.49 (43%) in r²SCAN+rVV10, 0.33 (29%) in optB88-vdW and 0.29 (25%) in RPBE. In rev-vdW-DF2, all of them were too strong. RPBE's error is mostly that of NH₃ and two alkanes, which it binds too weakly or not at all. In rev-vdW-DF2, 7 differences between them of over 0.2 eV (0.61 on average) were 25% off, and 100% had the right sign. So rev-vdW-DF2 missed our pass mark (0.2 eV and 25%, with differences under 50% off and 85% right in sign). Trends between faces are barely tested. No measured case had a halogen, a precursor or a large ligand, or was on Mo or a compound.", "That check is of clean faces. Among spectators only two values were checked, water's binding among O on Ru and CO's barrier to burning among O on Rh (with 0.44 of a layer, against the measured 0.5), and the mean absolute error was 0.18 eV (20% of the mean size) in rev-vdW-DF2, 0.33 (37%) in r²SCAN+rVV10, 0.18 (21%) in optB88-vdW and 0.27 (30%) in RPBE. These are too few for a pass.", "A lower arrangement may exist. A fragment that is no step's reactant has seldom had such a start.", "Of 161 random states and tops on covered faces, a search twice as long from another seed found one lower by over 0.1 eV for 29 (18%), by 1.12 eV at most, and only a higher one for 25. It found one for 1 of the 2 that had none.", "In 14 random cases with no spin in the narrower cells, VASP's r²SCAN+rVV10 gave the saddles' heights over their two ends within 0.008 eV of this program's on average (1.0% of their mean size), and 0.04 eV at worst."], "search": "The learned potential PET-MAD relaxed 72 starts, and then 32 changes to the lowest. Some were set aside, as a spectator broke up (12 starts); it bonded to a spectator (5 starts). Another learned potential relaxed the lowest again. DFT relaxed 5 of the proposed structures.", "reaction": "CH4(g) + H2O(g) → CH2OH* + 1.5 H2(g)", "its_energy_eV": {"covered": {"rev-vdW-DF2": 0.94, "r²SCAN+rVV10": 0.88, "optB88-vdW": 0.98, "RPBE": 2.14, "range": "1.26 eV, 102% of their mean size (0.10 eV without RPBE)", "signs": "agree"}, "clean": {"rev-vdW-DF2": 0.78, "r²SCAN+rVV10": 0.74, "optB88-vdW": 0.83, "RPBE": 1.71}}, "rise_from_the_clean_face_eV": {"rev-vdW-DF2": 0.16, "r²SCAN+rVV10": 0.14, "optB88-vdW": 0.16, "RPBE": 0.43, "range": "0.29 eV, 130% of their mean size (0.02 eV without RPBE)", "signs": "agree"}, "in_rev-vdW-DF2": {"bonded": "C to 2 Ru; O to 1 Ru", "bonded_on_the_clean_face": "C to 2 Ru; H to 1 Ru; O to 1 Ru", "bonds_to_the_slab_Å": {"C1–Ru(s)": [2.13, 2.47], "O4–Ru(s)": [2.29]}, "own_bonds_Å": {"C1–H2": 1.11, "C1–H3": 1.15, "C1–O4": 1.48, "O4–H5": 0.99}, "bader_charge_e": -0.33, "bader_charges_e": {"C1": 0.14, "H2": 0.03, "H3": -0.02, "O4": -1.02, "H5": 0.54}, "work_function_eV": {"the_layer_alone": 3.92, "with_it": 3.82}, "wavenumbers_cm-1": "149 179 246 284 449 515 567 807 1034 1170 1235 1384 2497 2898 3402", "to_the_nearest_spectators_Å": ["H3–H(l) 2.22", "O4–H(l) 2.25", "H5–H(l) 2.28"], "structure_Å": "C1 0.00 0.00 1.80; H2 0.46 -0.57 2.63; H3 -1.11 -0.26 1.92; O4 0.01 1.44 2.14; H5 0.96 1.72 2.13; Ru(s) 1.05 -0.35 -0.01; Ru(s) -1.58 -0.32 -0.07; Ru(s) -0.21 2.02 -0.07; H(l) -2.84 -1.52 2.51; H(l) -2.16 1.75 2.63; H(l) 3.17 2.09 2.54"}, "run_times": ["a search for a fragment's layers with the learned potential PET-MAD (136 atoms): 3,846 s on 16 vCPUs (AMD EPYC).", "anneals by molecular dynamics, and relaxations with a learned potential, and not DFT (88 atoms): 125 s on one shared H100.", "relaxations with a learned potential, and not DFT, 2 runs (88 to 93 atoms): 2 s each on one shared H100.", "rev-vdW-DF2 relaxation of a slab in our DFT code, 9 runs (88 to 93 atoms): 64 to 194 s each on 16 vCPUs (AMD EPYC).", "rev-vdW-DF2 single point on a slab in our DFT code, with a search for lower electronic states, 4 runs (88 to 93 atoms): 33 to 490 s each on 16 vCPUs (AMD EPYC, Intel Xeon).", "a search for a fragment's poses with the learned potential PET-MAD (69 atoms): 109 s on 16 vCPUs (AMD EPYC).", "a search for a fragment's poses among spectators with the learned potential PET-MAD (93 atoms): 468 s on 16 vCPUs (Intel Xeon).", "r²SCAN+rVV10 single point on a slab in our DFT code, with a search for lower electronic states, 2 runs (88 to 93 atoms): 179 to 309 s each on 16 vCPUs (Intel Xeon).", "optB88-vdW single point on a slab in our DFT code, with a search for lower electronic states, 2 runs (88 to 93 atoms): 44 to 106 s each on 16 vCPUs (AMD EPYC, Intel Xeon).", "RPBE single point on a slab in our DFT code, with a search for lower electronic states, 2 runs (88 to 93 atoms): 78 to 142 s each on 16 vCPUs (Intel Xeon).", "rev-vdW-DF2 force constants of an adsorbate by finite differences in our DFT code (93 atoms): 628 s on 16 vCPUs (Intel Xeon)."]}